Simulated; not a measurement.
{"material": "amorphous Ga₈Se₆₂S₃₀", "nominal_atomic_percent": {"Ga": 8.0, "S": 30.0, "Se": 62.0}, "how_its_cells_were_made": "A learned potential (a NEP) cooled 6 melts of about 100 atoms (starting temperature 1200 K) at 0.7 K/ps, under 0.3 GPa, and another, PET-MAD, annealed them. VASP, in r²SCAN+rVV10 without spin, then relaxed each glass's atoms and volume at 0 K. The melts were cooled under a load, which was chosen to bring six trial glasses near their measured densities. So fast a quench leaves more disorder than a real glass has, and the composition may really crystallise or unmix.", "cell": "Number 2 of 6. One cell's values scatter about the glass's.", "atoms_in_the_cell": {"Ga": 8, "S": 30, "Se": 62}, "structure": {"method": "A learned potential's quench, last relaxed in r²SCAN+rVV10 by our DFT code.", "cubic_cell_side_angstrom": 14.341, "positions_angstrom": {"Ga": [[3.65, 4.9, 6.49], [2.4, 1.74, 8.02], [6.65, 7.96, 7.11], [8.89, 4.64, 9.08], [13.42, 2.15, 8.69], [0.24, 4.06, 5.82], [1.22, 5.02, 9.19], [3.48, 7.54, 9.06]], "S": [[12.82, 12.51, 4.54], [4.89, 8.47, 0.01], [6.93, 10.49, 1.68], [5.8, 9.91, 8.29], [12.0, 2.62, 13.13], [12.35, 9.19, 4.93], [3.78, 9.7, 8.36], [10.46, 9.15, 4.2], [2.12, 0.72, 1.57], [13.69, 4.29, 8.01], [13.72, 9.23, 3.38], [6.25, 8.44, 4.95], [11.41, 1.53, 9.39], [4.21, 0.46, 7.77], [6.6, 6.51, 4.27], [4.77, 3.45, 5.15], [6.21, 2.55, 6.3], [10.09, 5.8, 12.11], [9.2, 12.48, 3.83], [6.67, 13.39, 12.59], [8.8, 8.26, 7.74], [1.37, 7.13, 8.5], [5.64, 12.8, 10.89], [3.09, 3.84, 8.48], [12.5, 3.9, 4.95], [7.53, 0.12, 8.42], [0.06, 12.63, 3.32], [8.5, 2.39, 0.8], [11.56, 12.02, 1.36], [5.88, 8.79, 1.83]], "Se": [[6.83, 3.54, 9.7], [8.69, 12.51, 12.42], [10.05, 13.54, 1.99], [7.4, 0.6, 1.44], [9.54, 14.34, 7.28], [2.71, 4.12, 0.49], [8.21, 3.24, 5.61], [2.96, 7.84, 0.85], [13.3, 6.48, 13.48], [12.97, 1.75, 2.09], [13.8, 7.1, 2.7], [4.23, 12.33, 3.09], [8.33, 6.62, 2.86], [7.56, 3.07, 13.26], [0.86, 1.03, 9.67], [1.29, 1.77, 5.74], [3.86, 0.43, 0.28], [10.45, 11.71, 9.64], [12.09, 11.87, 7.96], [2.21, 9.86, 1.78], [13.84, 2.25, 0.01], [3.9, 11.02, 4.96], [4.96, 4.64, 1.26], [3.11, 0.83, 12.45], [11.74, 7.31, 11.96], [11.79, 11.76, 11.58], [10.91, 0.73, 13.16], [10.26, 6.86, 4.09], [5.58, 1.51, 2.77], [0.78, 10.59, 9.74], [8.58, 10.19, 12.9], [6.44, 5.08, 13.91], [4.04, 11.61, 11.86], [1.15, 4.75, 11.56], [1.89, 11.22, 14.25], [13.84, 0.52, 6.74], [12.2, 0.28, 5.05], [12.62, 4.05, 2.77], [8.17, 13.87, 5.09], [3.45, 5.17, 11.82], [14.16, 10.48, 13.39], [0.44, 9.14, 11.57], [8.86, 5.2, 6.72], [10.63, 4.15, 10.72], [2.24, 13.13, 11.65], [6.86, 7.43, 10.74], [13.47, 13.03, 1.25], [5.31, 14.15, 4.3], [5.22, 6.2, 7.93], [8.94, 9.93, 0.85], [2.19, 12.17, 6.15], [9.09, 7.21, 9.69], [3.87, 7.47, 11.44], [12.07, 6.99, 1.14], [3.27, 12.85, 8.1], [10.2, 2.27, 7.63], [6.64, 9.71, 10.44], [2.23, 2.85, 2.36], [12.63, 13.87, 11.95], [7.77, 1.42, 10.15], [13.46, 10.0, 8.19], [1.88, 5.56, 5.04]]}}, "density": {"method": "The volume that VASP's r²SCAN+rVV10 gave after the learned potential's quench.", "known_error": "It was about 4% under the measured density in 32 chalcogenide glasses and films.", "g_per_cm3": 3.61}, "thermal_conductivity": {"method": "Calculated by the harmonic theory of Allen and Feldman, in r²SCAN+rVV10 without spin, by our plane-wave PAW DFT code. That relaxed the cell's atoms again at its volume, to 0.003 eV/Å, and found its force constants by perturbation theory, at 420 eV and Γ. They were interpolated to 4×4×4 wavevectors, with the long-ranged forces of the Born charges. A mode's diffusivity sums its couplings to the others by the heat flux, and we gave that sum's delta function a Gaussian's standard deviation of 0.43 meV, which is four spacings of the lower half of the modes. The modes have Bose–Einstein statistics, and the structure is frozen at every temperature. Anharmonicity, the long free paths of sound waves, any electrons' heat and a film's interfaces are left out.", "known_error": "It usually reads low, and it failed its check on changes. For about 35 chalcogenide glasses and films at room temperature, it gave a median of about 0.75 of the measured value, and 0.6 to 1.15 for eight in ten. Most bulk selenides read about 0.7, as did Ge₂Sb₂Te₅, the best-measured film, while one laboratory's films and two Te-rich glasses mostly read high. It followed the changes among bulk Ge–Ga–Se glasses, but among like tellurides it did worse than assuming none. Other temperatures are unchecked, and many such glasses soften or crystallise below 600 K.", "at_300_k_w_per_m_k": 0.128, "along_x_y_and_z_at_300_k_w_per_m_k": [0.135, 0.122, 0.127], "by_temperature_w_per_m_k": {"100 K": 0.118, "150 K": 0.124, "200 K": 0.126, "250 K": 0.127, "300 K": 0.128, "400 K": 0.129, "500 K": 0.129, "600 K": 0.129}}, "dielectric_response": {"method": "Perturbation theory in r²SCAN+rVV10 by our DFT code, on one shifted k-point, with the ions' part from the harmonic modes at Γ. One soft mode can dominate that part in a cell.", "known_error": "These weren't checked against measurements, and defect levels in a quenched cell's gap can inflate them. In 99 chalcogenide cells the electronic constant was a median 6% above that of a method in VASP, and the static one 9%.", "electronic_dielectric_constant": 6.29, "static_dielectric_constant": 8.44, "mean_born_charges_e": {"Ga": 2.32, "S": -0.57, "Se": -0.02}}, "run_times": ["r²SCAN+rVV10 relaxation, perturbation theory with a field and Allen–Feldman sums in our DFT code (100 atoms): 3,069 s on 16 vCPUs (AMD EPYC)."]}